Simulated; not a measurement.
{"formula": "Cs2MgMnBr6", "space_group": "R-3m", "property": "Bader charges", "method": {"name": "r²SCAN+U+rVV10 (U = 1.7 eV on Mn), with Bader's analysis of the density", "program": "our DFT code", "known_error": "In our tests on over 100 crystals, our DFT code's and VASP's mean charges of an element differed by 0.01 e in the median, and by about 0.3 e at most, in perchlorates, where our DFT code's match a calculation with all the electrons."}, "notes": ["A Bader charge is not an oxidation state: in a salt it's usually smaller, and in an alloy it also counts how the atoms share the space.", "Our own script averages the atoms' charges, and gives any maximum of the density on a bond between two like atoms of a non-metal or metalloid to those atoms.", "The remaining notes are on the crystal's structure and ground state.", "In our tests on five chlorides and bromides, the gap in r²SCAN with a U was up to 1.5 eV too narrow.", "r²SCAN+U+rVV10 can choose the wrong magnetic order, or give one to a crystal that really has none."], "values": {"mean_charges_e": {"Cs": 0.86, "Mg": 1.72, "Mn": 1.36, "Br": -0.8}, "mean_basin_volumes_Å3": {"Cs": 37.6, "Mg": 5.9, "Mn": 12.0, "Br": 36.9}}, "structure": {"cell": {"a": 7.584, "c": 37.869}, "sites": [["Cs", "6c", 0, 0, 0.1255], ["Cs", "6c", 0, 0, 0.2916], ["Mg", "6c", 0, 0, 0.4139], ["Mn", "3a", 0, 0, 0], ["Mn", "3b", 0, 0, 0.5], ["Br", "18h", 0.162, 0.838, 0.4569], ["Br", "18h", 0.1663, 0.8337, 0.041]], "relaxed_in": "r²SCAN+U+rVV10 (U = 1.7 eV on Mn)", "starting_structure": "a calculated one from the Alexandria database"}, "ground_state": {"method": "r²SCAN+U+rVV10", "program": "our DFT code", "energy_above_hull_meV_per_atom": 13, "magnetic_order": "antiferromagnetic"}, "notes_on_the_results": {"notes": ["The remaining notes are on the crystal's structure and ground state.", "The spins lie 7.6 Å or more apart and hardly couple, so they would be paramagnetic at all but the lowest temperatures."]}, "run_times": {"this_property": ["Our DFT code, r²SCAN+U+rVV10 single point with Bader charges (40 atoms, 32 k-points, spin-polarised): 43 s on 16 vCPUs (AMD EPYC)."]}}